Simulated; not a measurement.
{"formula": "CaYPt4Si4", "space_group": "P4mm", "property": "plasma frequency and Fermi velocity", "method": {"name": "r²SCAN", "program": "The DFT code and BoltzTraP2 26.3.1", "known_error": "In our tests on 28 metals, its plasma frequencies missed the measured ones by 13% in the median and were mostly too high, most of all in the magnets Fe and FeSn, at 1.7 and 2.6 times the measured."}, "notes": ["BoltzTraP2 interpolated the bands from 765 irreducible k-points. The sums over the Fermi surface are at 300 K, without spin–orbit coupling. The plasma frequency is Drude's, unscreened. All electrons are taken to have one mean free path λ, which isn't calculated. Correlations that make electrons heavier are left out."], "structure": {"cell": {"a": 4.181, "c": 9.881}, "sites": [["Ca", "1a", 0, 0, 0], ["Y", "1b", 0.5, 0.5, 0.4903], ["Pt", "1a", 0, 0, 0.3749], ["Pt", "1b", 0.5, 0.5, 0.1241], ["Pt", "2c", 0.5, 0, 0.7456], ["Si", "1a", 0, 0, 0.6157], ["Si", "1b", 0.5, 0.5, 0.8793], ["Si", "2c", 0.5, 0, 0.2481]], "relaxed_in": "r²SCAN", "starting_structure": "a calculated one, made by putting other elements into a structure from the Materials Project or the Crystallography Open Database and relaxing it with the learned potential PET-OMat"}, "values": {"plasma_frequency_eV": 4.72, "rms_fermi_velocity_1e5_m_per_s": 5.9, "resistivity_times_mean_free_path_1e-16_ohm_m2": 13.5, "lowest_plasma_frequency_eV": 2.3, "highest_plasma_frequency_eV": 5.55, "resistivity_times_mean_free_path_along_best_axis_1e-16_ohm_m2": 9.75, "resistivity_times_mean_free_path_along_worst_axis_1e-16_ohm_m2": 58.8}, "ground_state": {"method": "r²SCAN", "program": "dft", "energy_above_hull_meV_per_atom": 0, "magnetic_order": "none"}, "notes_on_the_results": {"notes": ["The plasma frequency is 5.55 eV in the ab plane and 2.30 along c, with a root mean square of 4.72. On their own k-mesh, these sums have 0.42 states per eV and atom at the Fermi level.", "The resistivity times λ is 9.75 × 10⁻¹⁶ Ω m² in the ab plane and 58.8 along c, with a harmonic mean of 13.5."]}, "run_times": {"this_property": ["r²SCAN single point with band energies (10 atoms, 256 k-points, bands at 56 k-points): 21 s on 4 vCPUs (AMD EPYC).", "r²SCAN single point with band energies, 6 runs (10 atoms, 256 k-points): from 15 s (bands at 126 k-points) to 28 s (bands at 765 k-points) on 16 vCPUs (AMD EPYC), summing to 2.2 min.", "BoltzTraP2, band interpolation and Boltzmann transport, 4 runs (10 atoms): from 4 s (6 bands, 56 irreducible k-points) to 8 s (6 bands, 765 irreducible k-points) on 4 vCPUs (Intel Xeon), summing to 23 s.", "Together these used 38 vCPU-minutes."]}}